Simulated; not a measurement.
{"formula": "Hf3Ga", "space_group": "Pm-3m", "property": "plasma frequency and Fermi velocity", "method": {"name": "r²SCAN", "program": "The DFT code and BoltzTraP2 26.3.1", "known_error": "In our tests on 28 metals, its plasma frequencies missed the measured ones by 13% in the median and were mostly too high, most of all in the magnets Fe and FeSn, at 1.7 and 2.6 times the measured."}, "notes": ["BoltzTraP2 interpolated the bands from 240 irreducible k-points. The sums over the Fermi surface are at 300 K, without spin–orbit coupling. The plasma frequency is Drude's, unscreened. All electrons are taken to have one mean free path λ, which isn't calculated. Correlations that make electrons heavier are left out."], "values": {"plasma_frequency_eV": 3.97, "rms_fermi_velocity_1e5_m_per_s": 4.14, "resistivity_times_mean_free_path_1e-16_ohm_m2": 13.2}, "structure": {"cell": {"a": 4.293}, "sites": [["Hf", "3c", 0, 0.5, 0.5], ["Ga", "1a", 0, 0, 0]], "relaxed_in": "r²SCAN", "starting_structure": "a calculated one from the Alexandria database"}, "ground_state": {"method": "r²SCAN", "program": "dft", "energy_above_hull_meV_per_atom": 92, "magnetic_order": "none"}, "notes_on_the_results": {"notes": ["On their own k-mesh, these sums have 0.70 states per eV and atom at the Fermi level."]}, "run_times": {"this_property": ["r²SCAN single point with band energies, 5 runs (4 atoms, 9×9×9 k-mesh): from 4 s (bands at 110 k-points) to 17 s (bands at 320 k-points) on 4 vCPUs, summing to 54 s.", "BoltzTraP2, band interpolation and Boltzmann transport, 3 runs (4 atoms, 5 bands): from 4 s (56 irreducible k-points) to 5 s (240 irreducible k-points) on 4 vCPUs (Intel Xeon), summing to 13 s.", "Together these used 4.5 vCPU-minutes."]}}